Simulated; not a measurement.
{"formula": "HgCo(SCN)4", "space_group": "I-4", "property": "electronic permittivity and Born charges", "method": {"name": "HSE06 perturbation theory, with the ions held, on the structure from r²SCAN, in its magnetic order", "program": "dft", "known_error": "In our tests of HSE06 on 15 magnetic insulators, beside four in which it gave no value or didn't finish, the electronic permittivity was typically 6% from the measured one, and no crystal's mean error was much over 10%, except in two compounds of Eu, whose values were 20 and 51% too high."}, "notes": ["The indices and the reflectance, at normal incidence, hold well below the gap and above the vibrations, and the polarisability is by Clausius and Mossotti's relation. A single permittivity is a mean over directions, and the single index and the reflectance follow from the mean electronic permittivity. The principal indices are listed lowest first, and the birefringence is their spread.", "Tensors have x along a and y in the plane of a and b, and a Born tensor is that of the atom at its site's listed position, with a row for each direction of the field.", "The structure's stability wasn't tested in HSE06.", "The values leave out spin–orbit coupling.", "The remaining notes are on the crystal's structure and ground state.", "r²SCAN can choose the wrong magnetic order, or give one to a crystal that really has none."], "caution": "The crystal's structure or ground state is in some doubt; see the notes after the results.", "values": {"electronic_permittivity": 3.56, "refractive_index": 1.89, "principal_refractive_indices": [1.74, 1.957, 1.957], "birefringence": 0.218, "reflectance_below_the_gap": 0.094, "electronic_polarisability_Å3_per_formula_unit": 31.1, "electronic_permittivity_tensor": [[3.83, 0, 0], [0, 3.83, 0], [0, 0, 3.03]], "born_charges_e": [{"site": "Hg", "mean": 2.06, "tensor": [[2.36, -0.59, 0], [0.59, 2.36, 0], [0, 0, 1.47]]}, {"site": "Co", "mean": 2.49, "tensor": [[2.74, 0.32, 0], [-0.32, 2.74, 0], [0, 0, 2.0]]}, {"site": "C", "mean": 1.02, "tensor": [[0.15, -0.24, -0.12], [-0.93, 2.38, 1.56], [-0.27, 0.93, 0.54]]}, {"site": "N", "mean": -1.29, "tensor": [[-0.65, 0.19, 0.16], [0.68, -2.31, -1.16], [0.23, -0.76, -0.92]]}, {"site": "S", "mean": -0.87, "tensor": [[-0.37, -0.07, 0.13], [-0.01, -1.75, -0.39], [0.14, -0.18, -0.49]]}]}, "structure": {"cell": {"a": 11.1, "c": 4.589}, "sites": [["Hg", "2a", 0, 0, 0], ["Co", "2c", 0, 0.5, 0.25], ["C", "8g", 0.0742, 0.2777, 0.8883], ["N", "8g", 0.0451, 0.3632, 0.0183], ["S", "8g", 0.1179, 0.16, 0.7018]], "relaxed_in": "r²SCAN", "starting_structure": "a calculated one from the Materials Project"}, "ground_state": {"method": "r²SCAN", "program": "dft", "energy_above_hull_meV_per_atom": 293, "magnetic_order": "ferromagnetic", "kind_of_order_is_decided_in_this_method": false}, "notes_on_the_results": {"notes": ["The remaining notes are on the crystal's structure and ground state.", "The magnetic order is undecided, since the lowest states are too close to rank with confidence.", "The gap depends on the order: in r²SCAN and on the same k-points, another state, with opposed spins and no net moment, has a gap that is 0.13 eV wider.", "Without a U, the gap in r²SCAN of a compound with moments on an open d shell can be several times too narrow."]}, "run_times": {"this_property": ["HSE06 single point (14 atoms, 24 k-points, spin-polarised): 19 s on 16 vCPUs (AMD EPYC).", "HSE06 DFPT permittivity and Born charges with their ground state (14 atoms, 24 k-points, further k-points of its own for the field's response, spin-polarised): 4.0 min on 32 vCPUs (Intel Xeon).", "Together these used 2.2 vCPU-hours."]}}